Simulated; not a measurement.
{"material": "amorphous SiO₂/largely crystalline HfO₂ with an oxide layer of U, at 3.6×10¹⁴ cations/cm²", "family": "thinner and thicker dipole layers between amorphous silica and largely crystalline hafnia", "design": {"dopant": "U", "codopant": null, "share": 50, "cations": 4}, "added_cations_1e14_per_cm2": {"U": 3.63}, "method": "Learned potentials made this structure. NEP89 quenched the two films, and PET-MAD relaxed them, and then, with every mass set to 25 u, melted the middle of the stack at 5000 K, held it at 3200 K for 4.5 ps, cooled it to 1400 K in 9 ps and then to 100 K, and relaxed it. r²SCAN at 500 eV (PAW, Γ point, dipole correction) then relaxed it for up to 12 steps, towards 0.12 eV/Å. Atoms tagged 0 stayed where the potentials put them, and those tagged 2 moved as one body. The undoped stacks' and crystalline oxides' values were calculated beforehand in the DFT code, with the same PAW files. A threshold shift is the vacuum step of a blank, which is the same stack with a layer of HfO₂, less this stack's. The blank's layer has as many cations as this one. What HSE06 adds to the blank is taken from a blank with eight. No cell was tested for whether bonds still join the silica to the hafnia.", "check_against_measurements": "At this dose the method failed its check. With La, Al and Y, mean shifts from the blank were 0.165 V off, where predicting no shift gives 0.166, though the three came out in the measured order. From the stack with no layer, which wasn't the check's zero, they were 0.05 V off. The measured values were interpolated or scaled from other doses, and the other elements and quantities are unchecked at this one. No measured shift was compared for U.", "limits": "There is no silicon channel, gate metal or fixed charge, and the layer was put at the interface by hand. The potentials have no explicit long-range electrostatics. PET-MAD's energies favour large dipoles more than r²SCAN's do, so it probably exaggerates differences between layers. The slab's free faces can set its gap. The melt's height is fixed by an assumed volume for each oxide, which the added thickness mostly repeats.", "note": "This is one small glass. Its step scatters from glass to glass by 0.6 to 1.2 V, depending on the layer, so only the mean of many is a prediction. A state's shares are as the DFT code divides it among the atoms, and another division would give other shares.", "zero_of_the_shifts": "The blank only adds HfO₂ to HfO₂, which should shift nothing, yet its vacuum step lies 0.21 ± 0.05 V from that of the stack with no layer, for an unknown cause. So the zero of these shifts is unsure by about that much, and those from the blank were mostly more negative than the measured ones.", "threshold_shift_of_all_cells_V": {"mean": -0.295, "standard_error": 0.068, "cells": 122, "mean_from_the_stack_with_no_layer": -0.094}, "r2SCAN": {"vacuum_step_hafnia_less_silica_eV": -0.784, "slab_gap_eV": 1.264, "highest_filled_state_shares": {"O": 0.95, "Si": 0.0, "Hf": 0.05, "U": 0.0}, "lowest_empty_state_shares": {"O": 0.09, "Si": 0.0, "Hf": 0.0, "U": 0.9}, "threshold_shift_V": 0.493, "largest_force_left_eV_per_angstrom": 2.37, "dopants": {"U": {"effective_coordination_number": 4.15, "oxygen_bond_angstrom": 1.977, "share_of_its_oxygens_on_Si": 0.18, "share_of_its_oxygens_on_Hf": 0.65}}, "Si_O_Si_bridges": 45, "oxygens_on_one_Si": 6, "O_O_bonds": 0}, "structure_from_the_learned_potentials": {"cell_angstrom": [10.5, 10.5, 28.0], "elements": "O O O O Si O O Si O Si O Si O O O O O Si Si O O Si Si Si O Si O O O Si O O O Si Si O O O Si O Si O O Si O Si O O Si O O O O O Si O O O O O O Si O Si Si O O O Si O O Si O O Hf O O O O O Hf O Hf Hf O O O Hf Hf O Hf Hf O O Hf Hf O O O O O O O O O Hf O O Hf Hf O O O O O O O Hf O O O Hf Hf Hf O Hf Hf O O O Hf O O O Hf O O O Hf O Hf O Hf O O O O O O U O O O U O U O O O U", "tags": "1110101011001110101010100111111101010000011100000000000110011100111100011122121222121121222221111111221212212122121121211121112222122112211121221111111111111111", "positions_angstrom": [[2.669, 6.296, 11.141], [8.647, 7.868, 11.654], [9.569, 2.832, 12.446], [5.884, 2.443, 5.383], [0.538, 2.204, 12.731], [0.564, 1.267, 5.298], [6.672, 2.19, 11.986], [8.22, 1.629, 8.183], [7.684, 8.446, 9.367], [3.746, 5.478, 10.314], [4.979, 0.571, 7.149], [3.121, 4.092, 7.566], [7.432, 10.227, 11.441], [1.529, 10.053, 9.668], [1.636, 8.253, 12.641], [8.508, 2.124, 5.144], [9.585, 9.999, 10.189], [9.2, 8.319, 5.761], [1.695, 8.612, 8.908], [8.0, 7.351, 5.155], [5.705, 0.856, 9.802], [5.835, 0.018, 8.402], [8.355, 9.102, 10.661], [1.862, 1.843, 8.661], [3.276, 1.653, 5.515], [4.546, 7.741, 8.909], [8.146, 1.86, 9.796], [3.155, 4.983, 8.9], [8.739, 6.207, 9.576], [1.367, 7.209, 11.421], [8.429, 5.213, 12.196], [0.826, 7.691, 9.911], [7.012, 6.582, 7.432], [9.091, 6.329, 11.208], [3.934, 6.487, 6.053], [3.196, 8.387, 9.429], [9.583, 1.3, 7.38], [5.411, 6.386, 5.359], [4.66, 1.943, 6.333], [0.157, 7.94, 5.111], [6.974, 6.236, 5.83], [0.606, 0.728, 11.988], [3.022, 2.07, 9.76], [9.162, 4.195, 13.277], [1.915, 0.639, 7.569], [9.534, 1.0, 5.777], [1.792, 3.168, 7.698], [2.84, 7.321, 5.194], [8.152, 7.243, 8.392], [7.395, 0.229, 7.995], [2.162, 9.77, 5.308], [4.149, 7.168, 7.495], [7.429, 4.682, 5.512], [3.195, 5.057, 6.278], [1.643, 8.293, 5.691], [3.839, 1.776, 12.256], [4.97, 6.527, 9.931], [9.048, 9.944, 5.51], [7.467, 2.858, 7.425], [0.721, 2.023, 14.337], [4.057, 4.09, 11.138], [6.975, 1.229, 10.767], [4.41, 3.12, 7.422], [1.981, 0.748, 5.924], [3.086, 2.74, 11.239], [0.486, 1.78, 9.561], [5.499, 8.985, 8.634], [1.666, 3.117, 11.948], [7.337, 3.072, 5.817], [9.196, 7.953, 7.364], [1.437, 8.235, 7.288], [0.386, 0.397, 10.414], [9.212, 2.799, 16.876], [3.358, 3.382, 14.491], [2.272, 0.478, 22.461], [0.52, 6.876, 22.885], [1.13, 6.155, 15.76], [2.276, 9.725, 20.876], [5.74, 8.689, 17.104], [5.773, 9.732, 20.873], [9.271, 0.479, 22.459], [5.773, 7.205, 21.074], [9.177, 9.604, 18.698], [5.772, 0.482, 22.457], [7.5, 3.216, 19.283], [5.491, 10.447, 13.394], [5.772, 1.955, 21.067], [5.243, 2.742, 13.241], [7.524, 8.319, 21.357], [7.523, 4.436, 22.83], [5.772, 5.731, 22.462], [0.524, 3.064, 21.359], [4.024, 4.436, 22.833], [0.565, 3.138, 19.247], [7.272, 7.189, 17.458], [10.085, 1.13, 15.832], [0.175, 5.416, 18.21], [3.911, 5.91, 15.984], [4.639, 0.898, 17.888], [2.221, 8.37, 16.703], [0.523, 4.434, 22.83], [9.273, 7.2, 21.064], [10.322, 0.201, 17.497], [7.526, 6.879, 22.884], [7.45, 8.342, 19.202], [7.523, 3.068, 21.356], [2.273, 7.197, 21.071], [0.391, 8.411, 19.233], [4.021, 8.317, 21.361], [9.292, 3.988, 18.623], [7.523, 9.686, 22.832], [0.521, 9.684, 22.827], [0.485, 9.897, 14.873], [2.273, 1.947, 21.069], [2.462, 3.413, 16.93], [5.626, 1.931, 15.023], [4.02, 6.877, 22.889], [5.898, 4.386, 18.73], [9.274, 1.95, 21.069], [2.513, 6.312, 18.367], [4.023, 3.63, 19.172], [2.133, 4.362, 18.738], [4.022, 3.068, 21.358], [3.952, 7.528, 17.575], [5.778, 3.375, 16.986], [0.686, 7.29, 17.645], [2.272, 5.728, 22.462], [5.772, 4.483, 20.875], [4.022, 1.627, 22.885], [4.024, 9.686, 22.834], [4.029, 2.052, 16.46], [7.522, 1.629, 22.882], [9.27, 9.728, 20.874], [0.058, 4.632, 13.991], [5.772, 9.982, 18.708], [9.274, 4.477, 20.873], [0.522, 1.626, 22.888], [5.491, 6.27, 18.227], [7.39, 2.718, 15.883], [7.851, 5.316, 17.915], [9.272, 5.73, 22.456], [3.009, 0.538, 15.525], [0.524, 8.314, 21.356], [2.275, 4.476, 20.878], [7.572, 0.283, 18.386], [0.134, 6.182, 11.664], [5.62, 4.655, 13.533], [8.2, 0.933, 15.198], [8.035, 3.793, 14.408], [2.259, 9.318, 14.62], [3.209, 5.961, 13.602], [9.206, 7.984, 17.278], [8.4, 8.755, 14.464], [5.035, 6.441, 14.31], [6.601, 6.751, 15.528], [2.064, 4.735, 14.983], [4.177, 8.59, 19.208], [3.979, 8.508, 14.635], [6.063, 7.808, 13.091], [6.923, 9.548, 13.923]]}, "structure_after_r2SCAN": {"cell_angstrom": [10.5, 10.5, 28.0], "elements": "O O O O Si O O Si O Si O Si O O O O O Si Si O O Si Si Si O Si O O O Si O O O Si Si O O O Si O Si O O Si O Si O O Si O O O O O Si O O O O O O Si O Si Si O O O Si O O Si O O Hf O O O O O Hf O Hf Hf O O O Hf Hf O Hf Hf O O Hf Hf O O O O O O O O O Hf O O Hf Hf O O O O O O O Hf O O O Hf Hf Hf O Hf Hf O O O Hf O O O Hf O O O Hf O Hf O Hf O O O O O O U O O O U O U O O O U", "tags": "1110101011001110101010100111111101010000011100000000000110011100111100011122121222121121222221111111221212212122121121211121112222122112211121221111111111111111", "positions_angstrom": [[2.769, 6.365, 11.08], [8.572, 7.682, 11.695], [9.564, 2.662, 12.344], [5.884, 2.443, 5.383], [0.631, 2.256, 12.453], [0.564, 1.267, 5.298], [6.702, 1.994, 12.029], [8.22, 1.629, 8.183], [7.73, 8.431, 9.394], [3.786, 5.53, 10.189], [4.979, 0.571, 7.149], [3.121, 4.092, 7.566], [7.198, 10.066, 11.437], [1.399, 9.965, 9.578], [1.732, 8.236, 12.546], [8.508, 2.124, 5.144], [9.532, 9.956, 10.53], [9.2, 8.319, 5.761], [1.698, 8.545, 8.884], [8.0, 7.351, 5.155], [5.656, 0.86, 9.777], [5.835, 0.018, 8.402], [8.267, 8.988, 10.805], [1.862, 1.843, 8.661], [3.276, 1.653, 5.515], [4.566, 7.782, 8.879], [8.127, 1.776, 9.81], [3.078, 5.068, 8.83], [8.755, 6.159, 9.534], [1.37, 7.111, 11.368], [8.354, 4.989, 12.042], [0.857, 7.575, 9.865], [7.012, 6.582, 7.432], [9.056, 6.188, 11.184], [3.934, 6.487, 6.053], [3.22, 8.448, 9.395], [9.583, 1.3, 7.38], [5.411, 6.386, 5.359], [4.66, 1.943, 6.333], [0.157, 7.94, 5.111], [6.974, 6.236, 5.83], [0.878, 0.747, 11.89], [3.035, 2.027, 9.742], [8.818, 3.902, 13.205], [1.915, 0.639, 7.569], [9.534, 1.0, 5.777], [1.792, 3.168, 7.698], [2.84, 7.321, 5.194], [8.152, 7.243, 8.392], [7.395, 0.229, 7.995], [2.162, 9.77, 5.308], [4.149, 7.168, 7.495], [7.429, 4.682, 5.512], [3.195, 5.057, 6.278], [1.643, 8.293, 5.691], [4.011, 1.969, 12.218], [5.02, 6.552, 9.852], [9.048, 9.944, 5.51], [7.467, 2.858, 7.425], [1.053, 2.259, 14.04], [4.144, 4.148, 10.922], [6.943, 1.104, 10.761], [4.41, 3.12, 7.422], [1.981, 0.748, 5.924], [3.222, 2.821, 11.152], [0.467, 1.731, 9.542], [5.554, 8.975, 8.589], [1.73, 3.256, 11.753], [7.337, 3.072, 5.817], [9.196, 7.953, 7.364], [1.437, 8.235, 7.288], [0.358, 0.338, 10.392], [9.367, 2.978, 16.441], [3.734, 3.268, 14.487], [2.228, 0.679, 21.782], [0.476, 7.077, 22.206], [1.102, 5.941, 15.565], [2.232, 9.926, 20.198], [5.897, 9.098, 16.311], [5.729, 9.933, 20.194], [9.227, 0.68, 21.78], [5.729, 7.406, 20.395], [9.178, 9.865, 18.057], [5.728, 0.683, 21.778], [7.454, 3.421, 18.56], [4.432, 10.134, 13.191], [5.728, 2.156, 20.388], [5.435, 2.774, 13.375], [7.48, 8.52, 20.678], [7.479, 4.637, 22.151], [5.728, 5.932, 21.783], [0.48, 3.265, 20.68], [3.98, 4.636, 22.154], [0.535, 3.403, 18.627], [7.289, 7.445, 16.723], [10.333, 1.292, 15.483], [0.133, 5.785, 17.96], [3.975, 5.759, 15.52], [4.557, 1.106, 17.615], [2.027, 8.595, 15.988], [0.478, 4.635, 22.151], [9.229, 7.401, 20.385], [10.555, 0.479, 17.179], [7.482, 7.08, 22.205], [7.419, 8.715, 18.511], [7.479, 3.269, 20.677], [2.228, 7.398, 20.392], [0.313, 8.655, 18.588], [3.977, 8.518, 20.682], [9.285, 4.292, 18.071], [7.479, 9.887, 22.153], [0.477, 9.885, 22.148], [0.607, 10.129, 14.432], [2.229, 2.148, 20.39], [2.106, 3.455, 16.464], [5.758, 1.411, 14.96], [3.976, 7.078, 22.21], [5.901, 4.718, 18.063], [9.23, 2.151, 20.39], [2.531, 6.646, 17.725], [3.974, 3.869, 18.351], [2.039, 4.729, 18.137], [3.978, 3.269, 20.68], [3.95, 7.748, 16.8], [5.751, 3.523, 16.425], [0.602, 7.509, 17.013], [2.228, 5.929, 21.783], [5.728, 4.684, 20.196], [3.978, 1.828, 22.206], [3.98, 9.886, 22.155], [4.028, 2.422, 16.297], [7.477, 1.83, 22.203], [9.226, 9.929, 20.195], [-0.418, 4.489, 14.038], [5.81, 10.19, 18.073], [9.229, 4.678, 20.194], [0.478, 1.826, 22.209], [5.502, 6.62, 17.583], [7.478, 2.195, 16.017], [7.834, 5.644, 17.413], [9.228, 5.931, 21.777], [3.032, 0.553, 15.25], [0.479, 8.514, 20.677], [2.231, 4.677, 20.198], [7.542, 0.709, 17.405], [0.124, 6.111, 11.672], [5.646, 4.741, 13.062], [8.555, 0.887, 14.957], [7.624, 3.324, 14.218], [2.422, 9.596, 14.155], [2.622, 5.542, 13.309], [9.204, 8.276, 16.62], [7.616, 9.035, 14.289], [4.8, 6.35, 13.857], [6.424, 6.791, 15.033], [1.737, 4.423, 14.54], [4.205, 8.846, 18.405], [4.107, 8.277, 14.772], [5.599, 7.739, 12.706], [5.968, 9.595, 13.997]]}, "run_times": ["melt and quench of 2 cells with the learned potential PET-MAD, 64 runs (160 atoms): 1,976 to 4,891 s each on 4 vCPUs (AMD EPYC, Intel Xeon).", "r²SCAN relaxation, 128 runs (160 atoms): 357 to 4,882 s each on 16 vCPUs (AMD EPYC, Intel Xeon).", "HSE06 single point, 4 runs (160 atoms): 571 to 777 s each on 16 vCPUs (AMD EPYC)."]}